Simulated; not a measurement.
{"film": "amorphous InGaZnO₄ of low density (5.24 g/cm³)", "defect": "one H in an oxygen vacancy", "method": "Plane-wave PAW DFT in VASP 6.6.1, with the potentials In_d, Ga_d_GW, Zn, O and H, at 450 eV, in a periodic amorphous cell of about 72 metal atoms, made self-consistent at the one k-point (¼, ¼, ¼). Each run begins with a rough one in PBEsol, which in a charged cell gives a BRMIX warning, as it starts from neutral atoms. Every run is a single point at a structure that r²SCAN relaxed in our DFT code, in a cell that a learned potential had quenched. A defect's structure is a minimum from a search about one site. It needn't be the lowest there, nor its charge the stable one. The cell has one defect for about 100 O, and a uniform background cancels any charge. Its O are matched to the perfect film's by the least movement, which also names any vacant site, and a distance from the defect is from the nearest of that site and its H. r²SCAN and LAK are meta-GGAs, and HSE06 is a screened hybrid. A quadrupole coupling, as NMR sees it, is C_Q = eQV_zz/h, where V_zz is the largest principal value in size of the electric field gradient at the nucleus, with the atoms at rest and no spin. η is that tensor's asymmetry, from 0 to 1, and near 1 the sign of C_Q means little. Q is 2.85783 for ²H, −25.58 for ¹⁷O, 772 for ¹¹⁵In, 107 for ⁷¹Ga and 122 for ⁶⁷Zn, in mb (Pyykkö, Mol. Phys. 116, 1328, 2018), the last good to 8%. The cores are frozen, so their polarisation is left out. The atoms described are any H, any hydroxyl's O, the nearest metal to any H on metal and, where electrons are trapped, the nearby metal or pair of metals whose spheres gain most s electrons in r²SCAN. Beside an H, those must also match the metals that hold the electrons in our DFT code. If that leaves no O or no metal, the most changed one is added, which is that within 4 Å whose 1s level the defect moves most, up or down. In, Ga and Zn count as bonded to O within 2.65, 2.35 and 2.5 Å, and to H within 2.45, 2.2 and 2.25, and H to O within 1.3.", "film's_making": "The film is modelled by 8 cubic, periodic and stoichiometric cells of 168 atoms, with no surface and no hydrogen of their own. A learned potential cooled each from a melt, at 10 K/ps from 1,900 to 700 K, in a swollen box that it then released, which left it less dense, with wider voids. r²SCAN relaxed the cells to zero pressure, though a cube keeps a shear stress of about 1 GPa, and aged them: it put a vacancy (neutral, and +2) or a proton at each O, or a hydride beside each metal atom, relaxed, undid that and relaxed again, and kept any form that was over 0.04 eV lower with no O–O or metal–metal bond. A wider search can still find lower ones. A sputtered or ALD film isn't made so, and its structure may differ.", "known_errors": "Against PySCF's r²SCAN with all electrons in 11 small molecules, the gradients at In, Ga and Zn were on average 10 to 12% too small with the usual potentials, and 2 to 4% with semicore ones, which free the next s and p shells. With either they were about 4% too small at O, and 3% too large at H. In four cells of amorphous InGaZnO₄, semicore potentials raised In's by 10%, Ga's by 9% and Zn's by 4%. No value here is corrected for that. In five defects' cells with the usual potentials, a cutoff of 600 eV or four k-points moved an element's in r²SCAN by under 1% on average. No larger cell was tried, and no second code has repeated a film.", "lab_check": "Against seven measured couplings of Zn, Ga and O in crystalline oxides and hydroxides, r²SCAN's median miss was 20%, which misses our bar of 15%, LAK's 20% and HSE06's 18%. r²SCAN's were 20 to 26% too small at three Ga, 43% at the one Zn, and up to 17% too large at three O. With semicore potentials, which we tried afterwards, its median miss was 18%. We found none at In or H, or in a film.", "series": "Quadrupole couplings: single H atoms in oxygen vacancies in amorphous InGaZnO₄ of low density (5.24 g/cm³)", "cell": {"name": "cell 1, site 128", "atoms_with_no_defect": "In24 Ga24 Zn24 O96", "side_Å": 13.43, "film's_density_g/cm³": 5.24}, "charge": "+1", "hydrogen_is": "H on metal", "metals_about_the_vacant_site_in_the_perfect_film": "GaZn2", "atoms_within_4_Å_of_the_defect_or_described_below,_by_their_numbers_in_this_cell,_xyz_in_Å": "the vacant site: -0.09 0.22 -0.38; H 167: 0.00 0.00 0.00; Ga 46: -0.56 1.52 0.38; Zn 70: 0.48 -1.29 0.84; O 152: -1.11 1.77 -1.35; Zn 55: -0.30 0.44 -2.49; O 83: -0.02 -1.46 -2.32; O 98: 0.92 2.48 0.85; O 131: -0.09 -0.75 2.68; O 126: -1.75 1.68 1.74; O 92: -0.25 -3.04 0.35; O 86: 2.32 -1.88 0.85; O 129: 1.86 0.52 -3.11; Zn 50: -1.13 -2.82 -1.51; O 78: 3.39 0.80 0.25; Ga 27: 1.62 -1.40 -3.06; Ga 42: 2.51 2.08 1.68; O 104: -2.80 -2.12 1.04; O 75: 2.68 0.40 2.60; In 12: -1.67 0.40 3.45; Ga 41: 1.51 -0.65 3.53; In 15: 3.53 0.45 -1.80; O 138: -1.38 1.05 -3.99; Ga 47: 3.66 -0.70 1.41", "nuclei": [{"nucleus": "²H of atom 167", "is": "an H on metal", "neighbours_(and_how_many_O_each_metal_has)": "Zn at 1.62 Å (3 O), Ga at 1.67 Å (3 O); nearest O at 2.49 and 2.74 Å", "C_Q_MHz": {"r²SCAN": 0.091, "LAK": 0.094, "HSE06": 0.094}, "η": {"r²SCAN": 0.27, "LAK": 0.28, "HSE06": 0.26}}, {"nucleus": "¹⁷O of atom 83", "is": "the most changed O within 4 Å", "neighbours_(and_how_many_O_each_metal_has)": "Ga at 1.80 Å (4 O), Zn at 1.93 Å (4 O), Zn at 1.93 Å (4 O)", "from_the_defect_Å": 2.57, "in_the_perfect_film": "Ga at 1.79 Å (4 O), Zn at 1.91 Å (4 O), Zn at 1.96 Å (4 O)", "moved_from_there_Å": 0.34, "in_the_perfect_film_in_r²SCAN": {"C_Q_MHz": 4.73, "η": 0.99}, "C_Q_MHz": {"r²SCAN": 5.57, "LAK": 5.18, "HSE06": 5.71}, "η": {"r²SCAN": 0.46, "LAK": 0.44, "HSE06": 0.48}}, {"nucleus": "⁶⁷Zn of atom 70", "is": "the nearest metal to an H on metal", "neighbours": "O at 1.93, 1.96 and 2.00 Å; H at 1.62 Å; nearest metal Ga at 2.95 Å", "from_the_defect_Å": 1.62, "in_the_perfect_film": "O at 1.88, 1.97, 1.98 and 2.02 Å; nearest metal Ga at 2.98 Å", "moved_from_there_Å": 0.16, "in_the_perfect_film_in_r²SCAN": {"C_Q_MHz": -18.9, "η": 0.13}, "C_Q_MHz": {"r²SCAN": -12.6, "LAK": -12.9, "HSE06": -13.2}, "η": {"r²SCAN": 0.62, "LAK": 0.61, "HSE06": 0.59}}], "other_atoms_within_4_Å": {"columns": "the atom (and its neighbours), its distance from the defect in Å, C_Q in MHz in the perfect film in r²SCAN, the same here in r²SCAN, LAK and HSE06, and η here in r²SCAN", "rows": ["Ga 46 (3 O and 1 H, was 4 O) 1.58 12.2 22.0 21.9 22.7 0.45", "O 152 (InGaZn, was InGa2) 2.10 5.49 4.36 3.94 4.61 0.75", "Zn 55 (4 O) 2.14 41.1 29.4 29.7 30.2 0.69", "O 98 (Ga2Zn) 2.76 5.13 5.35 4.91 5.56 0.62", "O 131 (InGaZn) 2.78 5.23 5.27 4.92 5.47 0.38", "O 126 (In2Ga) 2.99 4.71 4.90 4.41 5.19 0.47", "O 92 (GaZn3) 3.07 1.92 -1.56 -1.56 -1.61 0.72", "O 86 (Ga2Zn) 3.11 3.89 4.07 3.75 4.27 0.38", "O 129 (In2GaZn) 3.38 2.63 2.07 -1.87 2.26 0.92", "Zn 50 (4 O) 3.39 -16.7 -17.7 -17.9 -18.4 0.72", "O 78 (InGa2Zn) 3.49 3.92 3.73 3.51 3.90 0.55", "Ga 27 (4 O) 3.57 22.2 22.0 22.1 -23.1 1.00", "Ga 42 (5 O) 3.66 8.4 -12.3 -12.4 -12.8 0.92", "O 104 (In2Ga) 3.67 4.24 4.03 3.62 4.26 0.85", "O 75 (Ga3) 3.76 4.19 4.28 4.07 4.41 0.72", "In 12 (5 O) 3.85 213 202 197 213 0.21", "Ga 41 (4 O) 3.89 13.3 12.2 12.3 12.6 0.17", "In 15 (5 O) 3.90 -209 -162 -159 -172 0.54", "O 138 (InGaZn) 3.92 4.75 2.81 2.61 2.88 0.58", "Ga 47 (5 O) 3.98 10.2 10.8 11.0 11.0 0.78"]}, "run_times": ["r²SCAN ground state, with core levels and field gradients, in VASP, 2 runs (168 atoms): 868 to 1,159 s each on 16 vCPUs (AMD EPYC).", "LAK ground state, with core levels and field gradients, in VASP (168 atoms): 1,037 s on 16 vCPUs (AMD EPYC).", "HSE06 ground state, with core levels and field gradients, in VASP (168 atoms): 3,492 s on 16 vCPUs (AMD EPYC)."]}